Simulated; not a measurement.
{"formula": "Ba8PtIn2", "space_group": "C2/m", "property": "electric field gradients and quadrupole couplings", "method": {"name": "r²SCAN", "program": "dft", "known_error": "In our tests on 74 crystals, none a known magnet or with a U, 83 quadrupole couplings lay typically 10% from the measured ones, but small ones can be far off, and in four salts with nearly degenerate d orbitals Fe's Mössbauer splittings were mostly 1.6 to 3 times too large."}, "notes": ["Spin–orbit coupling is left out, which can move the gradients at and beside Pt and In. In our tests it moved some heavy elements' by next to nothing, and Bi's in Bi₂Se₃ by over half.", "The gradients are those of the magnetic state, whose order, uneven filling of the orbitals or slight distortion can give a site a gradient or an asymmetry that the structure's symmetry forbids."], "caution": "Some of these results are doubtful; see the notes after them.", "values": {"sites": null}, "structure": {"cell": {"a": 20.993, "b": 6.031, "c": 7.996, "beta": 108.59}, "sites": [["Ba", "4i", 0.095, 0, 0.4], ["Ba", "4i", 0.1486, 0, 0.9465], ["Ba", "4i", 0.286, 0, 0.7146], ["Ba", "4i", 0.4768, 0, 0.2073], ["Pt", "2a", 0, 0, 0], ["In", "4i", 0.3193, 0, 0.2984]], "relaxed_in": "r²SCAN", "starting_structure": "a calculated one from the Alexandria database"}, "ground_state": {"method": "r²SCAN", "program": "dft", "energy_above_hull_meV_per_atom": 64, "magnetic_order": "ferromagnetic", "kind_of_order_is_decided_in_this_method": false}, "notes_on_the_results": {"notes": ["The gradients are for atoms at rest. Vzz is the tensor's principal value of largest size, in 10²¹ V/m², and η its asymmetry. A site's number counts its element's sites in the structure's order. None is given as a value, since a gradient at Pt didn't settle.", "The gradient at Pt didn't settle, since its Vzz of about −16.59 changes by 6.61 on a coarser mesh of k-points.", "Vzz at other sites: Ba1 +6.95, Ba2 −5.20 (with η = 0.83, so of unsure sign), Ba3 +3.72 (with η = 0.91, so of unsure sign), Ba4 −6.05, In +5.78 (with η = 0.94, so of unsure sign).", "At another element's site that isn't called unsure, a coarser mesh of k-points may change the gradient by up to a quarter, or by 0.04 × 10²¹ V/m² where it is small.", "The remaining notes are on the crystal's structure and ground state.", "The magnetic order is undecided, since a rougher run with opposed spins, which are slight within the atomic spheres, ended near or below parallel spins and wasn't followed up. DFT often gives a metal weak moments that the real one lacks, so this one's may not be real."]}, "run_times": {"this_property": ["r²SCAN single point with electric field gradients, 2 runs (11 atoms, spin-polarised, 800 eV cutoff): 5.0 min (200 k-points) and 17 min (432 k-points) on 32 vCPUs (Intel Xeon)."]}}